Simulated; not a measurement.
{"formula": "RbAu4In2", "space_group": "I4/mcm", "property": "Bader charges", "method": {"name": "r²SCAN, with Bader's analysis of the density", "program": "our DFT code", "known_error": "In our tests on over 100 crystals, our DFT code's and VASP's mean charges of an element differed by 0.01 e in the median, and by about 0.3 e at most, in perchlorates, where our DFT code's match a calculation with all the electrons."}, "notes": ["A Bader charge is not an oxidation state: in a salt it's usually smaller, and in an alloy it also counts how the atoms share the space.", "Our own script averages the atoms' charges, and gives any maximum of the density on a bond between two like atoms of a non-metal or metalloid to those atoms.", "Electrons between the atoms, as in an electride, count as an atom's unless the density has a maximum there.", "The values leave out spin–orbit coupling."], "structure": {"cell": {"a": 8.911, "c": 8.351}, "sites": [["Rb", "4a", 0, 0, 0.25], ["Au", "16l", 0.1523, 0.6523, 0.165], ["In", "8h", 0.359, 0.859, 0]], "relaxed_in": "r²SCAN", "starting_structure": "a measured one from the Crystallography Open Database"}, "values": {"mean_charges_e": {"Rb": 0.75, "Au": -0.55, "In": 0.72}, "mean_basin_volumes_Å3": {"Rb": 26.1, "Au": 24.7, "In": 20.5}}, "ground_state": {"method": "r²SCAN", "program": "our DFT code", "energy_above_hull_meV_per_atom": 2, "magnetic_order": "none"}, "run_times": {"this_property": ["Our DFT code, r²SCAN single point with Bader charges (14 atoms, 256 k-points): 45 s on 4 vCPUs (AMD EPYC)."]}}